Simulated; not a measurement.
{"formula": "FeRhPt3", "space_group": "Cmcm", "property": "magnetic ground state among collinear orders", "method": {"name": "r²SCAN", "program": "dft", "known_error": "On metals of V to Ni other than oxides and halides in our tests, it told rightly whether a magnet has a net moment or is an antiferromagnet in 82 of 96, made strong magnets' net moments 14% too large on average, and gave moments to 13 of 22 that have no magnetic order. Its competing phases and elements may have used any of our builds. Put on one zero, their energies agreed within 0.13 meV per atom in nine of ten, but about one magnetic run in fifty ended in another state."}, "notes": ["The moments are spins alone, and a site's is that within a sphere whose radius is about 0.4 of its atom's shortest bond.", "A label such as Pt1 counts that element's sites, in the structure's order.", "The values with spin–orbit coupling rest on a further run, with no atom moved and the spins started along c. All the others leave it out.", "The polarisation is averaged over about 0.1 eV.", "Moments that are too large can reverse the polarisation's sign, as they do in iron.", "r²SCAN puts the magnetic metals Cr, Fe and Co too low in energy beside many of their compounds, so one that has been made can seem unstable, most of all where that element is among its competing phases.", "In our tests r²SCAN made most magnetic metals' net moments too large, a few by over half. A weak moment can be several times too large, and even a large one may not be real.", "The magnetic orders were compared without spin–orbit coupling, which is strong on Rh, and can change which is lowest."], "caution": "Some of these results are doubtful; see the notes after them.", "structure": {"cell": {"a": 3.871, "b": 19.517, "c": 3.847}, "sites": [["Fe", "4c", 0, 0.1502, 0.25], ["Rh", "4c", 0, 0.3492, 0.25], ["Pt", "4c", 0, 0.5529, 0.25], ["Pt", "4c", 0, 0.7504, 0.25], ["Pt", "4c", 0, 0.9454, 0.25]], "relaxed_in": "r²SCAN", "starting_structure": "a calculated one from the Alexandria database"}, "values": {"magnetic_order": "ferromagnetic", "kind_of_order_is_decided_in_this_method": true, "net_moment_μB_per_formula_unit": 5.36, "magnetisation_T": 0.86, "site_moments_μB": {"Fe": 3.49, "Rh": 0.93, "Pt1": 0.34, "Pt2": 0.42, "Pt3": 0.37}, "spin_polarisation_at_fermi_level_percent": 15, "with_spin_orbit": {"sizes_of_spin_moments_μB": {"Fe": 3.48, "Rh": 0.88, "Pt": 0.35}, "net_spin_moment_μB_per_formula_unit": 5.24}, "without_it_on_the_same_k_points": {"sizes_of_spin_moments_μB": {"Fe": 3.49, "Rh": 0.95, "Pt": 0.38}, "net_spin_moment_μB_per_formula_unit": 5.41}, "list_of_orders": [{"order": "parallel spins", "energy_meV_per_magnetic_atom": 0}, {"order": "spins opposed in none of the Fe–Fe pairs at 3.85 Å, none at 3.87 Å, none at 4.75 Å and all at 6.16 Å", "energy_meV_per_magnetic_atom": 5.8}, {"order": "spins opposed in none of the Fe–Fe pairs at 3.85 Å, none at 3.87 Å, all at 4.75 Å and none at 6.16 Å", "energy_meV_per_magnetic_atom": 54}, {"order": "spins opposed in none of the Fe–Fe pairs at 3.85 Å, none at 3.87 Å, all at 4.75 Å and all at 6.16 Å", "energy_meV_per_magnetic_atom": 63}, {"order": "spins opposed in all of the Fe–Fe pairs at 3.85 Å, none at 3.87 Å, half at 4.75 Å and half at 6.16 Å", "energy_meV_per_magnetic_atom": 116}]}, "ground_state": {"method": "r²SCAN", "program": "dft", "energy_above_hull_meV_per_atom": 11}, "notes_on_the_results": {"notes": ["By their coarse meshes of k-points, the list's energies can be several meV off.", "This is the lowest state found from 11 collinear starts. The list's distances and energies, per Fe, are from rougher runs with fewer k-points, on the structure relaxed from parallel spins. With the two compared states relaxed and with the full k-points, the best other state lies 7.3 meV per Fe higher. The list leaves out further states, from +78 up."]}}